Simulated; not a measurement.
{"formula": "BaSb2B4O12", "space_group": "C2/c", "property": "phonon spectrum", "method": {"name": "harmonic phonons by finite displacements in r²SCAN", "program": "The DFT code for the forces and phonopy 4.13 for the interpolation, with our own scripts for the force constants and sums", "known_error": "In our tests of r²SCAN on insulators without moments, the highest optical frequency at Γ, without any longitudinal shift, was typically 1.3% from the measured one (91 crystals) and the entropy at 298 K 1.2% (62), with nine in ten within about 6 and 4%, but one soft polar mode was 30% too low."}, "notes": ["The force constants are from frozen waves at 6 distinct wavevectors, on a superlattice that is at least 13 Å across.", "The LO–TO splitting is from Born charges and ε∞ found by perturbation theory with r²SCAN.", "The optical frequencies at Γ are without the shift of the longitudinal modes.", "The sums over the modes are given whether or not the crystal survives to each temperature, and leave out anharmonicity and thermal expansion.", "An instability between the calculated wavevectors could be missed, as could a weak one to a uniform strain.", "The Debye temperature is that of a Debye spectrum with the same mean frequency, and can lie far from the usual one, which rests on the sound waves.", "The dispersion's lines are in the reciprocal axes of the conventional cell, and run from Γ up to the wave that doubles the primitive cell. A point with * is interpolated, which is least sure for the lowest branches, and can make a real mode imaginary. At ζ = 0 the longitudinal modes have their shift for that direction. Only the lowest and the highest modes are listed, and … stands for the rest.", "Wavevectors q are in the reciprocal axes of the conventional cell. After ≡ comes the shortest equivalent one.", "The values leave out spin–orbit coupling.", "The remaining notes are on the crystal's structure and ground state.", "The gap in r²SCAN is typically 20 to 30% too narrow, by our tests."], "structure": {"cell": {"a": 6.982, "b": 11.857, "c": 11.108, "beta": 102.64}, "sites": [["Ba", "4e", 0, 0.5339, 0.25], ["Sb", "4c", 0.25, 0.25, 0], ["Sb", "4e", 0, 0.1924, 0.25], ["B", "8f", 0.1175, 0.0273, 0.8915], ["B", "8f", 0.1482, 0.1719, 0.6203], ["O", "8f", 0.0279, 0.2617, 0.5872], ["O", "8f", 0.0768, 0.0621, 0.6232], ["O", "8f", 0.1531, 0.3186, 0.3423], ["O", "8f", 0.1627, 0.0768, 0.3543], ["O", "8f", 0.1939, 0.1824, 0.1486], ["O", "8f", 0.2255, 0.4049, 0.0624]], "relaxed_in": "r²SCAN", "starting_structure": "a measured one from the Crystallography Open Database"}, "values": {"has_imaginary_modes": false, "highest_frequency_cm-1": 1469, "optical_frequencies_at_gamma_cm-1": [43, 59, 69, 78, 96, 98, 102, 106, 106, 110, 116, 141, 150, 152, 153, 168, 171, 177, 184, 186, 197, 203, 209, 212, 212, 218, 222, 235, 235, 239, 250, 252, 254, 257, 264, 274, 278, 292, 304, 309, 312, 319, 327, 336, 338, 339, 356, 397, 416, 429, 430, 434, 437, 447, 448, 474, 484, 490, 501, 508, 517, 528, 552, 588, 591, 593, 604, 636, 643, 647, 649, 651, 681, 683, 684, 685, 690, 696, 703, 715, 716, 726, 728, 772, 779, 794, 796, 883, 884, 885, 888, 1029, 1036, 1040, 1046, 1215, 1218, 1229, 1235, 1290, 1302, 1317, 1319, 1327, 1339, 1348, 1355, 1358, 1384, 1388, 1404], "highest_longitudinal_frequency_at_gamma_cm-1": 1463, "frequencies_at_zone_boundary_cm-1": {"q = (1, 0, 0) ≡ (0, 1, 0)": [37, 44, 57, 78, 79, 86, 98, 100, 112, 118, 120, 124, 135, 144, 152, 154, 157, 161, 168, 168, 172, 172, 176, 189, 200, 208, 210, 215, 225, 229, 230, 236, 239, 246, 250, 251, 256, 256, 266, 274, 281, 299, 313, 319, 324, 328, 335, 343, 350, 354, 395, 411, 422, 425, 430, 443, 446, 468, 469, 477, 479, 490, 512, 535, 536, 540, 578, 581, 590, 594, 637, 642, 644, 661, 672, 675, 687, 689, 690, 696, 696, 702, 715, 725, 730, 739, 779, 781, 781, 784, 882, 885, 887, 890, 1032, 1037, 1039, 1045, 1228, 1237, 1239, 1262, 1296, 1306, 1330, 1334, 1335, 1350, 1353, 1359, 1375, 1387, 1396, 1447], "q = (0, 0, 1/2)": [42, 42, 52, 52, 58, 58, 80, 80, 101, 101, 105, 105, 110, 110, 129, 129, 168, 168, 169, 169, 183, 183, 195, 195, 202, 202, 211, 211, 219, 219, 238, 238, 246, 246, 261, 261, 264, 264, 270, 270, 300, 300, 316, 316, 328, 328, 336, 336, 353, 353, 406, 406, 428, 428, 441, 441, 447, 447, 478, 478, 497, 497, 512, 512, 543, 543, 589, 589, 600, 600, 643, 643, 648, 648, 676, 676, 682, 682, 690, 690, 700, 700, 719, 719, 728, 728, 779, 779, 811, 811, 883, 883, 887, 887, 1032, 1032, 1044, 1044, 1217, 1217, 1231, 1231, 1299, 1299, 1317, 1317, 1338, 1338, 1350, 1350, 1383, 1383, 1398, 1398], "q = (1/2, 1/2, 0)": [42, 53, 75, 75, 80, 89, 91, 96, 101, 107, 117, 122, 123, 128, 137, 156, 158, 163, 167, 169, 171, 178, 187, 189, 193, 199, 209, 210, 219, 219, 228, 233, 245, 245, 249, 260, 265, 269, 271, 274, 294, 294, 305, 313, 323, 335, 337, 346, 348, 349, 401, 402, 421, 422, 429, 432, 452, 456, 468, 483, 496, 499, 514, 516, 538, 543, 586, 588, 604, 608, 636, 641, 647, 649, 668, 681, 683, 685, 689, 695, 696, 702, 717, 722, 726, 730, 780, 780, 784, 793, 881, 884, 890, 892, 1032, 1034, 1044, 1045, 1222, 1235, 1239, 1263, 1295, 1304, 1316, 1330, 1334, 1341, 1347, 1354, 1355, 1372, 1429, 1469], "q = (1/2, 1/2, 1/2)": [42, 53, 58, 75, 78, 90, 92, 96, 97, 115, 122, 126, 128, 133, 143, 144, 152, 165, 168, 171, 172, 175, 182, 187, 195, 198, 205, 213, 219, 221, 226, 234, 238, 243, 254, 262, 264, 267, 269, 285, 295, 296, 307, 312, 321, 332, 334, 341, 350, 351, 398, 406, 422, 423, 429, 433, 441, 464, 467, 484, 493, 501, 512, 522, 535, 544, 582, 591, 603, 606, 640, 643, 646, 654, 661, 679, 684, 685, 693, 694, 697, 700, 718, 721, 726, 729, 780, 781, 785, 792, 881, 883, 891, 891, 1031, 1037, 1041, 1046, 1222, 1235, 1238, 1262, 1296, 1306, 1319, 1324, 1338, 1340, 1347, 1349, 1352, 1396, 1407, 1467], "q = (1, 0, 1/2) ≡ (0, 1, 1/2)": [43, 43, 72, 72, 88, 88, 94, 94, 112, 112, 119, 119, 136, 136, 148, 148, 167, 167, 171, 171, 173, 173, 183, 183, 201, 201, 215, 215, 223, 223, 237, 237, 244, 244, 252, 252, 256, 256, 270, 270, 285, 285, 319, 319, 327, 327, 339, 339, 351, 351, 401, 401, 428, 428, 432, 432, 458, 458, 471, 471, 486, 486, 522, 522, 538, 538, 581, 581, 591, 591, 643, 643, 650, 650, 673, 673, 688, 688, 692, 692, 700, 700, 718, 718, 737, 737, 778, 778, 784, 784, 883, 883, 889, 889, 1034, 1034, 1043, 1043, 1231, 1231, 1251, 1251, 1305, 1305, 1325, 1325, 1348, 1348, 1349, 1349, 1387, 1387, 1418, 1418]}, "dispersion_cm-1": {"(ζ, 0, 0)": {"ζ = 0": [0, 0, 0, 43, 59, 69, 78, 97, 98, 106, 106, 110, 112, 116, 141, 151, 153, "…", 1358, 1384, 1388, 1404, 1458], "ζ = 1/2*": [42, 53, 67, 73, 85, 90, 93, 98, 99, 104, 127, 127, 130, 134, 149, "…", 1354, 1360, 1369, 1447, 1449], "ζ = 1": [37, 44, 57, 78, 79, 86, 98, 100, 112, 118, 120, 124, 135, 144, 152, "…", 1359, 1375, 1387, 1396, 1447]}, "(0, ζ, 0)": {"ζ = 0": [0, 0, 0, 43, 59, 69, 78, 96, 102, 103, 106, 106, 116, 119, 141, 150, 151, "…", 1358, 1374, 1384, 1388, 1463], "ζ = 1/2*": [28, 44, 55, 63, 69, 72, 89, 98, 99, 100, 118, 127, 129, 132, 136, "…", 1354, 1358, 1383, 1386, 1386, 1456], "ζ = 1": [37, 44, 57, 78, 79, 86, 98, 100, 112, 118, 120, 124, 135, 144, 152, "…", 1359, 1375, 1387, 1396, 1447]}, "(0, 0, ζ)": {"ζ = 0": [0, 0, 0, 56, 59, 69, 78, 97, 98, 102, 106, 106, 110, 116, 141, 150, 151, "…", 1358, 1384, 1385, 1388, 1404], "ζ = 1/4*": [24, 26, 35, 58, 60, 63, 72, 95, 98, 104, 104, 106, 109, 119, 127, "…", 1355, 1383, 1384, 1392, 1402], "ζ = 1/2": [42, 42, 52, 52, 58, 58, 80, 80, 101, 101, 105, 105, 110, 110, 129, 129, 168, 168, 169, 169, 183, 183, 195, 195, 202, 202, 211, 211, 219, 219, "…", 1317, 1317, 1338, 1338, 1350, 1350, 1383, 1383, 1398, 1398]}}, "density_of_states": {"bin_width_cm-1": 100, "percent_of_modes": [7, 15, 15, 8, 10, 6, 11, 8, 4, 0, 4, 0, 4, 8, 2]}, "mean_frequency_cm-1": 551, "mean_frequency_by_element_cm-1": {"Ba": 80, "Sb": 249, "B": 904, "O": 523}, "debye_temperature_of_the_mean_frequency_K": 1057, "widest_gap_cm-1": 167, "branch_groups": [{"branches": 50, "range_cm-1": [0, 372], "kinetic_energy_percent": {"O": 61, "Sb": 20, "Ba": 12}}, {"branches": 20, "range_cm-1": [395, 608], "kinetic_energy_percent": {"O": 83}}, {"branches": 12, "range_cm-1": [636, 703], "kinetic_energy_percent": {"O": 50, "B": 49}}, {"branches": 4, "range_cm-1": [715, 739], "kinetic_energy_percent": {"O": 75, "B": 23}}, {"branches": 4, "range_cm-1": [772, 837], "kinetic_energy_percent": {"O": 93}}, {"branches": 4, "range_cm-1": [880, 893], "kinetic_energy_percent": {"O": 85, "B": 13}}, {"branches": 4, "range_cm-1": [1029, 1048], "kinetic_energy_percent": {"O": 97}}, {"branches": 4, "range_cm-1": [1215, 1264], "kinetic_energy_percent": {"B": 61, "O": 39}}, {"branches": 12, "range_cm-1": [1290, 1469], "kinetic_energy_percent": {"B": 72, "O": 28}}], "zero_point_energy_meV_per_atom": 102.5, "vibrational_free_energy_meV_per_atom": {"50 K": 102, "100 K": 101, "200 K": 93, "298 K": 80, "600 K": 10, "1000 K": -132}, "vibrational_entropy_J_per_K_mol_atoms": {"50 K": 1.3, "100 K": 4.1, "200 K": 10.2, "298 K": 15.6, "600 K": 28.3, "1000 K": 39.6}, "isochoric_heat_capacity_J_per_K_mol_atoms": {"50 K": 2.5, "100 K": 6.2, "200 K": 11.6, "298 K": 15.2, "600 K": 20.8, "1000 K": 23.2}, "isochoric_specific_heat_at_298_K_J_per_g_K": 0.47, "mean_on_site_force_constant_N_per_m": {"Ba": 67, "Sb": 635, "B": 637, "O": 364}, "rms_displacement_along_one_axis_at_298_K_Å": {"Ba": 0.115, "Sb": 0.061, "B": 0.078, "O": 0.092}, "rms_displacement_along_one_axis_at_0_K_Å": {"Ba": 0.043, "Sb": 0.029, "B": 0.053, "O": 0.057}, "rms_displacement_by_axis_at_298_K_Å": {"Ba": {"a": 0.09, "b": 0.088, "c": 0.155}, "Sb": {"a": 0.058, "b": 0.057, "c": 0.069}, "B": {"a": 0.072, "b": 0.071, "c": 0.092}, "O": {"a": 0.08, "b": 0.08, "c": 0.115}}}, "ground_state": {"method": "r²SCAN", "program": "dft", "energy_above_hull_meV_per_atom": 0, "magnetic_order": "none"}, "notes_on_the_results": {"notes": ["The zone's boundary is listed only where a wave doubles the cell. The softest mode there has 92% of its kinetic energy on Ba, and moves the atoms mostly along c. Ba moves furthest."]}, "run_times": {"this_property": ["r²SCAN single point (38 atoms, 24 k-points): 30 s on 4 vCPUs (AMD EPYC).", "r²SCAN single point, 270 runs: from 9 s (38 atoms, 24 k-points) to 49 s (76 atoms, 12 k-points) on 16 vCPUs (AMD EPYC), summing to 1.9 h.", "r²SCAN DFPT permittivity and Born charges with their ground state (38 atoms, 24 k-points, further k-points of its own for the field's response): 29 s on 16 vCPUs (AMD EPYC).", "phonopy, phonon spectrum and thermal properties from given force constants (38 atoms): 38 s on 4 vCPUs (Intel Xeon).", "phonopy, phonon density of states from given force constants (38 atoms): 10 s on 4 vCPUs (Intel Xeon).", "phonopy, phonon dispersion from given force constants (38 atoms): 2 s on 4 vCPUs (Intel Xeon).", "Together these used 30 vCPU-hours."]}}